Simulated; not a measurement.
{"material": "amorphous Sc₀.₉Y₀.₁O₁.₅ on 4H-SiC", "family": "amorphous insulators on GaN and silicon carbide", "design": {"channel": "4H-SiC", "host": "Sc", "guest": "Y", "share": 0.1, "nitrogen": 0}, "what": "one periodic stack of amorphous Sc₀.₉Y₀.₁O₁.₅ and 4H-SiC(0001), with two interfaces", "formula": "Sc36Y4C120H24O72Si120", "method": "Quenched from the melt with the learned potential PET-MAD, and partly relaxed in r²SCAN with the channel's inner planes held. The barriers use this stack's line-up, HSE06 edges for the channel, and dielectric-dependent PBE0 edges for the vibrating glass. The channel is two mirrored halves, whose backs are capped with hydrogen and face each other across a gap.", "check_against_measurements": {"summary": "Barriers for holes were compared with 18 photoemission values from three groups, mostly of simple oxides on GaN. A change of insulator within one group's values was 0.63 eV off, against 1.03 eV for predicting no change, but among the metal oxides alone it was hardly better than predicting no change. Barriers for electrons failed the same check (1.6 eV off, no better than no change), and oxynitrides, the interface's own dipole and the other properties are unchecked.", "properties": {"barrier for holes": {"bar": "missed, with an error in a change of 0.63 eV, where 0.5 was allowed and predicting no change gives 1.03", "least_change_taken_as_resolved": "0.65 eV"}}, "failed": {"barrier for electrons": "an error in a change of 1.63 eV, against a bar of 0.50 and 1.60 for predicting no change"}}, "known_limit": "Against 12 measured cases on GaN and SiC, ten of this method's conduction edges were within about 0.8 eV, as often high as low. MgO's was about 3 eV too low, and that of an oxide of Al and Ti 1.5 eV too high. So a change in the barrier for electrons between insulators was no better than predicting none.", "caveats": ["By our own rule, a cell is partly crystallised if its cations' strongest Bragg peak is over half a perfect crystal's. Glassy ones have 0.15 to 0.4 of it, and some lie between.", "The hybrid's gaps of these glasses can miss those of real films by about 2 eV either way. Silica's is 9.9 eV against a measured 8.9 (Afanas'ev and Stesmans, 2000), and MgO's barriers on GaN are 2.3 eV for holes and 0.1 for electrons, against a measured 1.2 and 2.8 (Supardan and colleagues, 2019)."], "quench_ps": 13.8, "partly_crystallised": false, "strongest_bragg_peak_of_the_cations": 0.287, "barriers_ev": {"electrons": 0.661, "holes": 2.161}, "r2scan_gap_at_one_k_point_ev": 2.054, "largest_force_left_ev_angstrom": 0.041, "structure_from_learned_potential": {"lattice_angstrom": [[9.228, 5.328, 0.0], [-9.228, 5.328, 0.0], [0.0, 0.0, 46.558]], "sites_fractional": [["Si", 0.0008, 0.5042, 0.589], ["Si", 0.1659, 0.8388, 0.5885], ["Si", 0.9986, 0.0036, 0.5887], ["Si", 0.1659, 0.3391, 0.5886], ["Si", 0.3351, 0.6714, 0.589], ["Si", 0.3345, 0.1727, 0.5902], ["Si", 0.5013, 0.5023, 0.5876], ["Si", 0.668, 0.8371, 0.5889], ["Si", 0.5023, 0.0053, 0.5887], ["Si", 0.6723, 0.337, 0.5882], ["Si", 0.8325, 0.6707, 0.5885], ["Si", 0.8332, 0.1669, 0.5898], ["C", 0.1683, 0.671, 0.5756], ["C", 0.3338, 0.0056, 0.5759], ["C", 0.1679, 0.1712, 0.576], ["C", 0.3338, 0.504, 0.5754], ["C", 0.5009, 0.8367, 0.5755], ["C", 0.5019, 0.3347, 0.5756], ["C", 0.6663, 0.67, 0.5749], ["C", 0.8332, 0.0024, 0.5751], ["C", 0.6693, 0.1694, 0.5752], ["C", 0.8355, 0.5044, 0.575], ["C", 0.0, 0.8377, 0.5751], ["C", 0.9984, 0.3358, 0.5757], ["Si", 0.167, 0.6674, 0.5347], ["Si", 0.3333, 0.0013, 0.5349], ["Si", 0.167, 0.1673, 0.5349], ["Si", 0.3333, 0.5009, 0.5346], ["Si", 0.5, 0.8337, 0.5347], ["Si", 0.5001, 0.333, 0.5347], ["Si", 0.6667, 0.6674, 0.5345], ["Si", 0.8331, 0.0004, 0.5347], ["Si", 0.6673, 0.167, 0.5346], ["Si", 0.8338, 0.5007, 0.5345], ["Si", 0.9999, 0.8341, 0.5346], ["Si", 0.9992, 0.3334, 0.5348], ["C", 0.1667, 0.5, 0.5211], ["C", 0.3333, 0.8333, 0.5211], ["C", 0.1667, 1.0, 0.5211], ["C", 0.3333, 0.3333, 0.5211], ["C", 0.5, 0.6667, 0.5211], ["C", 0.5, 0.1667, 0.5211], ["C", 0.6667, 0.5, 0.5211], ["C", 0.8333, 0.8333, 0.5211], ["C", 0.6667, 1.0, 0.5211], ["C", 0.8333, 0.3333, 0.5211], ["C", 0.0, 0.6667, 0.5211], ["C", 0.0, 0.1667, 0.5211], ["Si", 0.1667, 0.5, 0.4804], ["Si", 0.3333, 0.8333, 0.4804], ["Si", 0.1667, 1.0, 0.4804], ["Si", 0.3333, 0.3333, 0.4804], ["Si", 0.5, 0.6667, 0.4804], ["Si", 0.5, 0.1667, 0.4804], ["Si", 0.6667, 0.5, 0.4804], ["Si", 0.8333, 0.8333, 0.4804], ["Si", 0.6667, 1.0, 0.4804], ["Si", 0.8333, 0.3333, 0.4804], ["Si", 0.0, 0.6667, 0.4804], ["Si", 0.0, 0.1667, 0.4804], ["C", 0.1667, 0.6667, 0.4669], ["C", 0.3333, 0.0, 0.4669], ["C", 0.1667, 0.1667, 0.4669], ["C", 0.3333, 0.5, 0.4669], ["C", 0.5, 0.8333, 0.4669], ["C", 0.5, 0.3333, 0.4669], ["C", 0.6667, 0.6667, 0.4669], ["C", 0.8333, 0.0, 0.4669], ["C", 0.6667, 0.1667, 0.4669], ["C", 0.8333, 0.5, 0.4669], ["C", 0.0, 0.8333, 0.4669], ["C", 0.0, 0.3333, 0.4669], ["Si", 0.1667, 0.6667, 0.4264], ["Si", 0.3333, 0.0, 0.4264], ["Si", 0.1667, 0.1667, 0.4264], ["Si", 0.3333, 0.5, 0.4264], ["Si", 0.5, 0.8333, 0.4264], ["Si", 0.5, 0.3333, 0.4264], ["Si", 0.6667, 0.6667, 0.4264], ["Si", 0.8333, 0.0, 0.4264], ["Si", 0.6667, 0.1667, 0.4264], ["Si", 0.8333, 0.5, 0.4264], ["Si", 0.0, 0.8333, 0.4264], ["Si", 0.0, 0.3333, 0.4264], ["C", 1.0, 0.5, 0.413], ["C", 0.1667, 0.8333, 0.413], ["C", 0.0, 0.0, 0.413], ["C", 0.1667, 0.3333, 0.413], ["C", 0.3333, 0.6667, 0.413], ["C", 0.3333, 0.1667, 0.413], ["C", 0.5, 0.5, 0.413], ["C", 0.6667, 0.8333, 0.413], ["C", 0.5, 1.0, 0.413], ["C", 0.6667, 0.3333, 0.413], ["C", 0.8333, 0.6667, 0.413], ["C", 0.8333, 0.1667, 0.413], ["Si", 1.0, 0.5, 0.3723], ["Si", 0.1667, 0.8333, 0.3723], ["Si", 0.0, 0.0, 0.3723], ["Si", 0.1667, 0.3333, 0.3723], ["Si", 0.3333, 0.6667, 0.3723], ["Si", 0.3333, 0.1667, 0.3723], ["Si", 0.5, 0.5, 0.3723], ["Si", 0.6667, 0.8333, 0.3723], ["Si", 0.5, 1.0, 0.3723], ["Si", 0.6667, 0.3333, 0.3723], ["Si", 0.8333, 0.6667, 0.3723], ["Si", 0.8333, 0.1667, 0.3723], ["C", 0.1667, 0.6667, 0.3587], ["C", 0.3333, 0.0, 0.3587], ["C", 0.1667, 0.1667, 0.3587], ["C", 0.3333, 0.5, 0.3587], ["C", 0.5, 0.8333, 0.3587], ["C", 0.5, 0.3333, 0.3587], ["C", 0.6667, 0.6667, 0.3587], ["C", 0.8333, 0.0, 0.3587], ["C", 0.6667, 0.1667, 0.3587], ["C", 0.8333, 0.5, 0.3587], ["C", 0.0, 0.8333, 0.3587], ["C", 0.0, 0.3333, 0.3587], ["H", 0.1667, 0.6667, 0.3358], ["H", 0.3333, 0.0, 0.3358], ["H", 0.1667, 0.1667, 0.3358], ["H", 0.3333, 0.5, 0.3358], ["H", 0.5, 0.8333, 0.3358], ["H", 0.5, 0.3333, 0.3358], ["H", 0.6667, 0.6667, 0.3358], ["H", 0.8333, 0.0, 0.3358], ["H", 0.6667, 0.1667, 0.3358], ["H", 0.8333, 0.5, 0.3358], ["H", 0.0, 0.8333, 0.3358], ["H", 0.0, 0.3333, 0.3358], ["Si", 0.9971, 0.4983, 0.0001], ["Si", 0.1693, 0.837, 0.9994], ["Si", 0.0004, 0.0013, 0.999], ["Si", 0.1689, 0.3363, 0.9987], ["Si", 0.3375, 0.6669, 0.9999], ["Si", 0.3331, 0.1692, 0.9989], ["Si", 0.5018, 0.5022, 0.9993], ["Si", 0.6705, 0.8362, 0.9999], ["Si", 0.4998, 0.0028, 0.9995], ["Si", 0.6644, 0.3309, 0.9999], ["Si", 0.8343, 0.6656, 0.9999], ["Si", 0.8338, 0.1679, 0.9991], ["C", 0.1683, 0.6679, 0.0122], ["C", 0.3336, 0.002, 0.0133], ["C", 0.1662, 0.1677, 0.0126], ["C", 0.3358, 0.5015, 0.0136], ["C", 0.5024, 0.8356, 0.0128], ["C", 0.4995, 0.3349, 0.013], ["C", 0.6692, 0.6684, 0.0129], ["C", 0.835, 0.0014, 0.0133], ["C", 0.6666, 0.1663, 0.0133], ["C", 0.832, 0.4997, 0.0137], ["C", 0.0009, 0.8336, 0.0126], ["C", 0.0009, 0.3344, 0.0129], ["Si", 0.1671, 0.6669, 0.0536], ["Si", 0.3333, 0.0005, 0.0539], ["Si", 0.1664, 0.1669, 0.0535], ["Si", 0.3337, 0.5001, 0.0539], ["Si", 0.5006, 0.8339, 0.0538], ["Si", 0.4996, 0.3335, 0.0537], ["Si", 0.6671, 0.6669, 0.0539], ["Si", 0.8338, 0.0004, 0.0538], ["Si", 0.6666, 0.1665, 0.0538], ["Si", 0.8329, 0.4999, 0.0541], ["Si", 0.0002, 0.8335, 0.0537], ["Si", 0.0001, 0.3333, 0.0537], ["C", 0.1667, 0.5, 0.0675], ["C", 0.3333, 0.8333, 0.0675], ["C", 0.1667, 1.0, 0.0675], ["C", 0.3333, 0.3333, 0.0675], ["C", 0.5, 0.6667, 0.0675], ["C", 0.5, 0.1667, 0.0675], ["C", 0.6667, 0.5, 0.0675], ["C", 0.8333, 0.8333, 0.0675], ["C", 0.6667, 1.0, 0.0675], ["C", 0.8333, 0.3333, 0.0675], ["C", 0.0, 0.6667, 0.0675], ["C", 0.0, 0.1667, 0.0675], ["Si", 0.1667, 0.5, 0.1082], ["Si", 0.3333, 0.8333, 0.1082], ["Si", 0.1667, 1.0, 0.1082], ["Si", 0.3333, 0.3333, 0.1082], ["Si", 0.5, 0.6667, 0.1082], ["Si", 0.5, 0.1667, 0.1082], ["Si", 0.6667, 0.5, 0.1082], ["Si", 0.8333, 0.8333, 0.1082], ["Si", 0.6667, 1.0, 0.1082], ["Si", 0.8333, 0.3333, 0.1082], ["Si", 0.0, 0.6667, 0.1082], ["Si", 0.0, 0.1667, 0.1082], ["C", 0.1667, 0.6667, 0.1217], ["C", 0.3333, 0.0, 0.1217], ["C", 0.1667, 0.1667, 0.1217], ["C", 0.3333, 0.5, 0.1217], ["C", 0.5, 0.8333, 0.1217], ["C", 0.5, 0.3333, 0.1217], ["C", 0.6667, 0.6667, 0.1217], ["C", 0.8333, 0.0, 0.1217], ["C", 0.6667, 0.1667, 0.1217], ["C", 0.8333, 0.5, 0.1217], ["C", 0.0, 0.8333, 0.1217], ["C", 0.0, 0.3333, 0.1217], ["Si", 0.1667, 0.6667, 0.1623], ["Si", 0.3333, 0.0, 0.1623], ["Si", 0.1667, 0.1667, 0.1623], ["Si", 0.3333, 0.5, 0.1623], ["Si", 0.5, 0.8333, 0.1623], ["Si", 0.5, 0.3333, 0.1623], ["Si", 0.6667, 0.6667, 0.1623], ["Si", 0.8333, 0.0, 0.1623], ["Si", 0.6667, 0.1667, 0.1623], ["Si", 0.8333, 0.5, 0.1623], ["Si", 0.0, 0.8333, 0.1623], ["Si", 0.0, 0.3333, 0.1623], ["C", 1.0, 0.5, 0.1756], ["C", 0.1667, 0.8333, 0.1756], ["C", 0.0, 0.0, 0.1756], ["C", 0.1667, 0.3333, 0.1756], ["C", 0.3333, 0.6667, 0.1756], ["C", 0.3333, 0.1667, 0.1756], ["C", 0.5, 0.5, 0.1756], ["C", 0.6667, 0.8333, 0.1756], ["C", 0.5, 1.0, 0.1756], ["C", 0.6667, 0.3333, 0.1756], ["C", 0.8333, 0.6667, 0.1756], ["C", 0.8333, 0.1667, 0.1756], ["Si", 1.0, 0.5, 0.2163], ["Si", 0.1667, 0.8333, 0.2163], ["Si", 0.0, 0.0, 0.2163], ["Si", 0.1667, 0.3333, 0.2163], ["Si", 0.3333, 0.6667, 0.2163], ["Si", 0.3333, 0.1667, 0.2163], ["Si", 0.5, 0.5, 0.2163], ["Si", 0.6667, 0.8333, 0.2163], ["Si", 0.5, 1.0, 0.2163], ["Si", 0.6667, 0.3333, 0.2163], ["Si", 0.8333, 0.6667, 0.2163], ["Si", 0.8333, 0.1667, 0.2163], ["C", 0.1667, 0.6667, 0.2299], ["C", 0.3333, 0.0, 0.2299], ["C", 0.1667, 0.1667, 0.2299], ["C", 0.3333, 0.5, 0.2299], ["C", 0.5, 0.8333, 0.2299], ["C", 0.5, 0.3333, 0.2299], ["C", 0.6667, 0.6667, 0.2299], ["C", 0.8333, 0.0, 0.2299], ["C", 0.6667, 0.1667, 0.2299], ["C", 0.8333, 0.5, 0.2299], ["C", 0.0, 0.8333, 0.2299], ["C", 0.0, 0.3333, 0.2299], ["H", 0.1667, 0.6667, 0.2529], ["H", 0.3333, 0.0, 0.2529], ["H", 0.1667, 0.1667, 0.2529], ["H", 0.3333, 0.5, 0.2529], ["H", 0.5, 0.8333, 0.2529], ["H", 0.5, 0.3333, 0.2529], ["H", 0.6667, 0.6667, 0.2529], ["H", 0.8333, 0.0, 0.2529], ["H", 0.6667, 0.1667, 0.2529], ["H", 0.8333, 0.5, 0.2529], ["H", 0.0, 0.8333, 0.2529], ["H", 0.0, 0.3333, 0.2529], ["O", 0.5535, 0.5877, 0.7387], ["Sc", 0.0752, 0.441, 0.7633], ["O", 0.6145, 0.5977, 0.7968], ["O", 0.5404, 0.4899, 0.6796], ["O", 0.6627, 0.4917, 0.9137], ["Sc", 0.3762, 0.1311, 0.7716], ["O", 0.7747, 0.0938, 0.682], ["O", 0.1695, 0.8425, 0.9632], ["O", 0.6707, 0.8378, 0.6242], ["Sc", 0.7013, 0.642, 0.8381], ["O", 0.1475, 0.9457, 0.904], ["O", 0.4302, 0.27, 0.7311], ["Sc", 0.9835, 0.6675, 0.6478], ["O", 0.3923, 0.3143, 0.7871], ["Sc", 0.5929, 0.4376, 0.7635], ["O", 0.472, 0.877, 0.8582], ["O", 0.4405, 0.7758, 0.7368], ["Sc", 0.3447, 0.9307, 0.8785], ["Sc", 0.3538, 0.6993, 0.8306], ["O", 0.187, 0.3352, 0.678], ["O", 0.8705, 0.6213, 0.6839], ["O", 0.3435, 0.6054, 0.6839], ["Sc", 0.7448, 0.1837, 0.763], ["O", 0.1309, 0.6399, 0.7915], ["Sc", 0.1516, 0.1797, 0.6484], ["O", 0.5529, 0.4292, 0.8497], ["O", 0.3268, 0.9699, 0.7397], ["Sc", 0.668, 0.6648, 0.9355], ["O", 0.6302, 0.1144, 0.7267], ["Y", 0.3548, 0.4221, 0.7147], ["O", 0.3461, 0.6687, 0.9641], ["O", 0.8439, 0.8386, 0.9155], ["Sc", 0.4689, 0.1184, 0.7102], ["O", 0.6669, 0.9648, 0.9109], ["Sc", 0.5988, 0.8138, 0.8777], ["O", 0.5089, 0.5166, 0.9641], ["O", 0.1842, 0.3502, 0.9643], ["Sc", 0.2945, 0.8051, 0.7671], ["O", 0.4348, 0.9234, 0.6853], ["O", 0.9858, 0.1419, 0.9055], ["O", 0.1638, 0.8402, 0.624], ["Sc", 0.3395, 0.8566, 0.6466], ["O", 0.8277, 0.1567, 0.6251], ["Sc", 0.0084, 0.8449, 0.9365], ["O", 0.9747, 0.6209, 0.9112], ["Sc", 0.4159, 0.4422, 0.8194], ["O", 0.0924, 0.1944, 0.8507], ["Sc", 0.7083, 0.6265, 0.7055], ["Y", 0.9875, 0.9853, 0.8772], ["Sc", 0.3539, 0.0419, 0.9363], ["O", 0.7774, 0.8404, 0.8561], ["O", 0.5109, 0.6754, 0.9146], ["O", 0.8344, 0.6609, 0.9632], ["Sc", 0.124, 0.3252, 0.8877], ["O", 0.4927, 0.6423, 0.8457], ["O", 0.0069, 0.071, 0.6794], ["Sc", 0.1564, 0.4939, 0.6558], ["O", 0.3339, 0.1649, 0.9641], ["O", 0.1871, 0.75, 0.852], ["Sc", 0.7589, 0.2422, 0.657], ["O", 0.9954, 0.0141, 0.6239], ["O", 0.163, 0.347, 0.6238], ["O", 0.6827, 0.3392, 0.6236], ["O", 0.6736, 0.8379, 0.964], ["O", 0.9844, 0.5011, 0.965], ["Sc", 0.047, 0.3203, 0.8262], ["Sc", 0.5732, 0.7548, 0.7672], ["O", 0.6935, 0.8033, 0.6852], ["Y", 0.522, 0.6601, 0.6538], ["O", 0.1916, 0.5016, 0.9116], ["O", 0.3359, 0.1901, 0.6267], ["O", 0.1491, 0.3459, 0.7361], ["O", 0.9911, 0.9888, 0.9636], ["O", 0.904, 0.6563, 0.8395], ["Sc", 0.335, 0.4715, 0.9359], ["O", 0.583, 0.24, 0.675], ["Sc", 0.806, 0.4742, 0.9404], ["O", 0.7689, 0.5263, 0.7361], ["Sc", 0.531, 0.3482, 0.6478], ["O", 0.5031, 0.498, 0.6226], ["O", 0.443, 0.1349, 0.8968], ["Sc", 0.4972, 0.3453, 0.8894], ["O", 0.8325, 0.1617, 0.9645], ["Sc", 0.6297, 0.9398, 0.7131], ["O", 0.3379, 0.6752, 0.6253], ["O", 0.5975, 0.2406, 0.7751], ["Sc", 0.826, 0.9745, 0.6557], ["Sc", 0.5142, 0.8519, 0.9389], ["O", 0.4991, 0.0052, 0.6235], ["O", 0.8364, 0.6749, 0.6231], ["Sc", 0.8473, 0.032, 0.9367], ["Sc", 0.9966, 0.2417, 0.7025], ["O", 0.0181, 0.4161, 0.8605], ["O", 0.3207, 0.3469, 0.9013], ["O", 0.8998, 0.3364, 0.7363], ["O", 0.4883, 0.9985, 0.964], ["Y", 0.1631, 0.6474, 0.9367], ["O", 0.2481, 0.9382, 0.795], ["O", 0.3453, 0.8503, 0.9163], ["O", 0.7191, 0.9522, 0.7525], ["O", 0.2429, 0.4723, 0.8137], ["Sc", 0.9262, 0.5149, 0.7142], ["Sc", 0.2911, 0.7344, 0.706], ["O", 0.9563, 0.387, 0.6786], ["O", 0.9304, 0.2853, 0.7905], ["O", 0.6655, 0.329, 0.9652], ["O", 0.4417, 0.788, 0.7933], ["Sc", 0.9989, 0.5874, 0.8696], ["Sc", 0.0925, 0.764, 0.8151], ["O", 0.1246, 0.625, 0.7345], ["O", 0.1614, 0.6901, 0.67], ["O", 0.0068, 0.5123, 0.6244]]}, "structure_after_r2scan": {"lattice_angstrom": [[9.228, 5.328, 0.0], [-9.228, 5.328, 0.0], [0.0, 0.0, 46.558]], "sites_fractional": [["Si", 0.0004, 0.501, 0.5889], ["Si", 0.1649, 0.8354, 0.5886], ["Si", 0.9973, 0.0002, 0.5886], ["Si", 0.1652, 0.3362, 0.5883], ["Si", 0.3346, 0.6683, 0.589], ["Si", 0.3335, 0.1691, 0.5901], ["Si", 0.5011, 0.4993, 0.5877], ["Si", 0.6667, 0.8337, 0.5889], ["Si", 0.5014, 0.0024, 0.589], ["Si", 0.6722, 0.3346, 0.5883], ["Si", 0.832, 0.6679, 0.5887], ["Si", 0.8323, 0.1637, 0.5897], ["C", 0.1678, 0.6684, 0.5757], ["C", 0.3331, 0.0025, 0.5761], ["C", 0.167, 0.1684, 0.5761], ["C", 0.3337, 0.5014, 0.5754], ["C", 0.5003, 0.8344, 0.5756], ["C", 0.5016, 0.3321, 0.5757], ["C", 0.6659, 0.6673, 0.575], ["C", 0.8322, 0.9995, 0.5751], ["C", 0.6682, 0.1668, 0.5754], ["C", 0.8351, 0.5021, 0.5751], ["C", 0.9994, 0.835, 0.5752], ["C", 0.9978, 0.333, 0.5756], ["Si", 0.1669, 0.6669, 0.5348], ["Si", 0.3332, 0.0007, 0.535], ["Si", 0.1669, 0.1668, 0.5349], ["Si", 0.3333, 0.5005, 0.5346], ["Si", 0.5, 0.8333, 0.5348], ["Si", 0.5001, 0.3325, 0.5347], ["Si", 0.6667, 0.6669, 0.5346], ["Si", 0.8328, 0.9998, 0.5347], ["Si", 0.6671, 0.1665, 0.5347], ["Si", 0.8337, 0.5003, 0.5346], ["Si", 0.9998, 0.8336, 0.5346], ["Si", 0.999, 0.3329, 0.5348], ["C", 0.1667, 0.5, 0.5211], ["C", 0.3333, 0.8333, 0.5211], ["C", 0.1667, 1.0, 0.5211], ["C", 0.3333, 0.3333, 0.5211], ["C", 0.5, 0.6667, 0.5211], ["C", 0.5, 0.1667, 0.5211], ["C", 0.6667, 0.5, 0.5211], ["C", 0.8333, 0.8333, 0.5211], ["C", 0.6667, 1.0, 0.5211], ["C", 0.8333, 0.3333, 0.5211], ["C", 0.0, 0.6667, 0.5211], ["C", 0.0, 0.1667, 0.5211], ["Si", 0.1667, 0.5, 0.4804], ["Si", 0.3333, 0.8333, 0.4804], ["Si", 0.1667, 1.0, 0.4804], ["Si", 0.3333, 0.3333, 0.4804], ["Si", 0.5, 0.6667, 0.4804], ["Si", 0.5, 0.1667, 0.4804], ["Si", 0.6667, 0.5, 0.4804], ["Si", 0.8333, 0.8333, 0.4804], ["Si", 0.6667, 1.0, 0.4804], ["Si", 0.8333, 0.3333, 0.4804], ["Si", 0.0, 0.6667, 0.4804], ["Si", 0.0, 0.1667, 0.4804], ["C", 0.1667, 0.6667, 0.4669], ["C", 0.3333, 0.0, 0.4669], ["C", 0.1667, 0.1667, 0.4669], ["C", 0.3333, 0.5, 0.4669], ["C", 0.5, 0.8333, 0.4669], ["C", 0.5, 0.3333, 0.4669], ["C", 0.6667, 0.6667, 0.4669], ["C", 0.8333, 0.0, 0.4669], ["C", 0.6667, 0.1667, 0.4669], ["C", 0.8333, 0.5, 0.4669], ["C", 0.0, 0.8333, 0.4669], ["C", 0.0, 0.3333, 0.4669], ["Si", 0.1667, 0.6667, 0.4264], ["Si", 0.3333, 0.0, 0.4264], ["Si", 0.1667, 0.1667, 0.4264], ["Si", 0.3333, 0.5, 0.4264], ["Si", 0.5, 0.8333, 0.4264], ["Si", 0.5, 0.3333, 0.4264], ["Si", 0.6667, 0.6667, 0.4264], ["Si", 0.8333, 0.0, 0.4264], ["Si", 0.6667, 0.1667, 0.4264], ["Si", 0.8333, 0.5, 0.4264], ["Si", 0.0, 0.8333, 0.4264], ["Si", 0.0, 0.3333, 0.4264], ["C", 1.0, 0.5, 0.413], ["C", 0.1667, 0.8333, 0.413], ["C", 0.0, 0.0, 0.413], ["C", 0.1667, 0.3333, 0.413], ["C", 0.3333, 0.6667, 0.413], ["C", 0.3333, 0.1667, 0.413], ["C", 0.5, 0.5, 0.413], ["C", 0.6667, 0.8333, 0.413], ["C", 0.5, 1.0, 0.413], ["C", 0.6667, 0.3333, 0.413], ["C", 0.8333, 0.6667, 0.413], ["C", 0.8333, 0.1667, 0.413], ["Si", 1.0, 0.5, 0.3723], ["Si", 0.1667, 0.8333, 0.3723], ["Si", 0.0, 0.0, 0.3723], ["Si", 0.1667, 0.3333, 0.3723], ["Si", 0.3333, 0.6667, 0.3723], ["Si", 0.3333, 0.1667, 0.3723], ["Si", 0.5, 0.5, 0.3723], ["Si", 0.6667, 0.8333, 0.3723], ["Si", 0.5, 1.0, 0.3723], ["Si", 0.6667, 0.3333, 0.3723], ["Si", 0.8333, 0.6667, 0.3723], ["Si", 0.8333, 0.1667, 0.3723], ["C", 0.1667, 0.6667, 0.3587], ["C", 0.3333, 0.0, 0.3587], ["C", 0.1667, 0.1667, 0.3587], ["C", 0.3333, 0.5, 0.3587], ["C", 0.5, 0.8333, 0.3587], ["C", 0.5, 0.3333, 0.3587], ["C", 0.6667, 0.6667, 0.3587], ["C", 0.8333, 0.0, 0.3587], ["C", 0.6667, 0.1667, 0.3587], ["C", 0.8333, 0.5, 0.3587], ["C", 0.0, 0.8333, 0.3587], ["C", 0.0, 0.3333, 0.3587], ["H", 0.1667, 0.6667, 0.3358], ["H", 0.3333, 0.0, 0.3358], ["H", 0.1667, 0.1667, 0.3358], ["H", 0.3333, 0.5, 0.3358], ["H", 0.5, 0.8333, 0.3358], ["H", 0.5, 0.3333, 0.3358], ["H", 0.6667, 0.6667, 0.3358], ["H", 0.8333, 0.0, 0.3358], ["H", 0.6667, 0.1667, 0.3358], ["H", 0.8333, 0.5, 0.3358], ["H", 0.0, 0.8333, 0.3358], ["H", 0.0, 0.3333, 0.3358], ["Si", 0.995, 0.4952, 0.0005], ["Si", 0.1676, 0.8343, 0.9996], ["Si", 0.999, 0.9984, 0.9992], ["Si", 0.167, 0.3334, 0.999], ["Si", 0.3357, 0.6639, 0.0001], ["Si", 0.3318, 0.1665, 0.9991], ["Si", 0.4998, 0.4992, 0.9997], ["Si", 0.6688, 0.8335, 0.0001], ["Si", 0.4986, 0.0002, 0.9998], ["Si", 0.6627, 0.3283, 0.0003], ["Si", 0.8325, 0.6629, 0.0002], ["Si", 0.8324, 0.1653, 0.9993], ["C", 0.1666, 0.6653, 0.0122], ["C", 0.3324, 0.9996, 0.0133], ["C", 0.1649, 0.1652, 0.0126], ["C", 0.3341, 0.499, 0.0137], ["C", 0.5008, 0.8332, 0.0129], ["C", 0.498, 0.3323, 0.0131], ["C", 0.6676, 0.6661, 0.013], ["C", 0.8338, 0.9991, 0.0133], ["C", 0.6654, 0.1641, 0.0135], ["C", 0.8304, 0.4974, 0.0138], ["C", 0.9995, 0.8311, 0.0127], ["C", 0.9993, 0.3319, 0.0131], ["Si", 0.1668, 0.6664, 0.0536], ["Si", 0.3331, 0.0, 0.0539], ["Si", 0.1662, 0.1664, 0.0535], ["Si", 0.3334, 0.4996, 0.054], ["Si", 0.5003, 0.8334, 0.0538], ["Si", 0.4992, 0.333, 0.0538], ["Si", 0.6669, 0.6665, 0.0539], ["Si", 0.8336, 1.0, 0.0538], ["Si", 0.6664, 0.166, 0.0539], ["Si", 0.8325, 0.4994, 0.0542], ["Si", 0.9999, 0.833, 0.0538], ["Si", 0.9998, 0.3328, 0.0537], ["C", 0.1667, 0.5, 0.0675], ["C", 0.3333, 0.8333, 0.0675], ["C", 0.1667, 1.0, 0.0675], ["C", 0.3333, 0.3333, 0.0675], ["C", 0.5, 0.6667, 0.0675], ["C", 0.5, 0.1667, 0.0675], ["C", 0.6667, 0.5, 0.0675], ["C", 0.8333, 0.8333, 0.0675], ["C", 0.6667, 1.0, 0.0675], ["C", 0.8333, 0.3333, 0.0675], ["C", 0.0, 0.6667, 0.0675], ["C", 0.0, 0.1667, 0.0675], ["Si", 0.1667, 0.5, 0.1082], ["Si", 0.3333, 0.8333, 0.1082], ["Si", 0.1667, 1.0, 0.1082], ["Si", 0.3333, 0.3333, 0.1082], ["Si", 0.5, 0.6667, 0.1082], ["Si", 0.5, 0.1667, 0.1082], ["Si", 0.6667, 0.5, 0.1082], ["Si", 0.8333, 0.8333, 0.1082], ["Si", 0.6667, 1.0, 0.1082], ["Si", 0.8333, 0.3333, 0.1082], ["Si", 0.0, 0.6667, 0.1082], ["Si", 0.0, 0.1667, 0.1082], ["C", 0.1667, 0.6667, 0.1217], ["C", 0.3333, 0.0, 0.1217], ["C", 0.1667, 0.1667, 0.1217], ["C", 0.3333, 0.5, 0.1217], ["C", 0.5, 0.8333, 0.1217], ["C", 0.5, 0.3333, 0.1217], ["C", 0.6667, 0.6667, 0.1217], ["C", 0.8333, 0.0, 0.1217], ["C", 0.6667, 0.1667, 0.1217], ["C", 0.8333, 0.5, 0.1217], ["C", 0.0, 0.8333, 0.1217], ["C", 0.0, 0.3333, 0.1217], ["Si", 0.1667, 0.6667, 0.1623], ["Si", 0.3333, 0.0, 0.1623], ["Si", 0.1667, 0.1667, 0.1623], ["Si", 0.3333, 0.5, 0.1623], ["Si", 0.5, 0.8333, 0.1623], ["Si", 0.5, 0.3333, 0.1623], ["Si", 0.6667, 0.6667, 0.1623], ["Si", 0.8333, 0.0, 0.1623], ["Si", 0.6667, 0.1667, 0.1623], ["Si", 0.8333, 0.5, 0.1623], ["Si", 0.0, 0.8333, 0.1623], ["Si", 0.0, 0.3333, 0.1623], ["C", 1.0, 0.5, 0.1756], ["C", 0.1667, 0.8333, 0.1756], ["C", 0.0, 0.0, 0.1756], ["C", 0.1667, 0.3333, 0.1756], ["C", 0.3333, 0.6667, 0.1756], ["C", 0.3333, 0.1667, 0.1756], ["C", 0.5, 0.5, 0.1756], ["C", 0.6667, 0.8333, 0.1756], ["C", 0.5, 1.0, 0.1756], ["C", 0.6667, 0.3333, 0.1756], ["C", 0.8333, 0.6667, 0.1756], ["C", 0.8333, 0.1667, 0.1756], ["Si", 1.0, 0.5, 0.2163], ["Si", 0.1667, 0.8333, 0.2163], ["Si", 0.0, 0.0, 0.2163], ["Si", 0.1667, 0.3333, 0.2163], ["Si", 0.3333, 0.6667, 0.2163], ["Si", 0.3333, 0.1667, 0.2163], ["Si", 0.5, 0.5, 0.2163], ["Si", 0.6667, 0.8333, 0.2163], ["Si", 0.5, 1.0, 0.2163], ["Si", 0.6667, 0.3333, 0.2163], ["Si", 0.8333, 0.6667, 0.2163], ["Si", 0.8333, 0.1667, 0.2163], ["C", 0.1667, 0.6667, 0.2299], ["C", 0.3333, 0.0, 0.2299], ["C", 0.1667, 0.1667, 0.2299], ["C", 0.3333, 0.5, 0.2299], ["C", 0.5, 0.8333, 0.2299], ["C", 0.5, 0.3333, 0.2299], ["C", 0.6667, 0.6667, 0.2299], ["C", 0.8333, 0.0, 0.2299], ["C", 0.6667, 0.1667, 0.2299], ["C", 0.8333, 0.5, 0.2299], ["C", 0.0, 0.8333, 0.2299], ["C", 0.0, 0.3333, 0.2299], ["H", 0.1667, 0.6667, 0.2529], ["H", 0.3333, 0.0, 0.2529], ["H", 0.1667, 0.1667, 0.2529], ["H", 0.3333, 0.5, 0.2529], ["H", 0.5, 0.8333, 0.2529], ["H", 0.5, 0.3333, 0.2529], ["H", 0.6667, 0.6667, 0.2529], ["H", 0.8333, 0.0, 0.2529], ["H", 0.6667, 0.1667, 0.2529], ["H", 0.8333, 0.5, 0.2529], ["H", 0.0, 0.8333, 0.2529], ["H", 0.0, 0.3333, 0.2529], ["O", 0.5484, 0.5718, 0.7388], ["Sc", 0.0662, 0.4253, 0.7625], ["O", 0.6086, 0.5821, 0.7967], ["O", 0.5378, 0.4797, 0.6798], ["O", 0.6591, 0.4843, 0.9141], ["Sc", 0.3713, 0.1142, 0.7724], ["O", 0.7699, 0.0826, 0.682], ["O", 0.1679, 0.8388, 0.9634], ["O", 0.6671, 0.8312, 0.6244], ["Sc", 0.6969, 0.6319, 0.8383], ["O", 0.1423, 0.933, 0.9036], ["O", 0.4261, 0.2569, 0.7319], ["Sc", 0.9808, 0.6591, 0.6475], ["O", 0.3889, 0.2978, 0.7882], ["Sc", 0.5857, 0.4202, 0.7634], ["O", 0.4646, 0.8635, 0.8591], ["O", 0.4347, 0.7588, 0.7366], ["Sc", 0.3371, 0.9203, 0.8793], ["Sc", 0.3511, 0.6866, 0.8316], ["O", 0.1839, 0.3257, 0.6778], ["O", 0.8675, 0.6101, 0.6841], ["O", 0.3405, 0.5946, 0.6838], ["Sc", 0.7395, 0.1656, 0.763], ["O", 0.1238, 0.6204, 0.7912], ["Sc", 0.1493, 0.1733, 0.6475], ["O", 0.5494, 0.4186, 0.8501], ["O", 0.3241, 0.9557, 0.7404], ["Sc", 0.6645, 0.6573, 0.9359], ["O", 0.625, 0.1, 0.7267], ["Y", 0.352, 0.4105, 0.7142], ["O", 0.3441, 0.6635, 0.9643], ["O", 0.8408, 0.8321, 0.9161], ["Sc", 0.4649, 0.1059, 0.7105], ["O", 0.6655, 0.9585, 0.911], ["Sc", 0.5965, 0.806, 0.8784], ["O", 0.5056, 0.5121, 0.9644], ["O", 0.1803, 0.3461, 0.9646], ["Sc", 0.2882, 0.7876, 0.7671], ["O", 0.43, 0.9112, 0.6858], ["O", 0.986, 0.1347, 0.9062], ["O", 0.1619, 0.8333, 0.6243], ["Sc", 0.3365, 0.849, 0.6463], ["O", 0.8275, 0.1518, 0.6251], ["Sc", 0.0049, 0.837, 0.937], ["O", 0.9726, 0.6143, 0.9116], ["Sc", 0.4138, 0.4303, 0.8199], ["O", 0.0864, 0.183, 0.8511], ["Sc", 0.7053, 0.6154, 0.7056], ["Y", 0.9837, 0.9755, 0.8778], ["Sc", 0.3515, 0.0343, 0.9373], ["O", 0.775, 0.8288, 0.857], ["O", 0.5074, 0.6693, 0.915], ["O", 0.8317, 0.6556, 0.9634], ["Sc", 0.1223, 0.317, 0.888], ["O", 0.4943, 0.6338, 0.8461], ["O", 0.0044, 0.0628, 0.6791], ["Sc", 0.1526, 0.4842, 0.6553], ["O", 0.3323, 0.1607, 0.9642], ["O", 0.1813, 0.7339, 0.852], ["Sc", 0.7524, 0.2297, 0.6567], ["O", 0.9936, 0.0082, 0.6239], ["O", 0.1617, 0.3417, 0.6237], ["O", 0.6817, 0.3342, 0.6238], ["O", 0.6715, 0.833, 0.9642], ["O", 0.9813, 0.4969, 0.9653], ["Sc", 0.0406, 0.3082, 0.8267], ["Sc", 0.5667, 0.7387, 0.7668], ["O", 0.6911, 0.7932, 0.6855], ["Y", 0.5198, 0.6515, 0.6536], ["O", 0.1874, 0.4939, 0.9117], ["O", 0.3335, 0.1831, 0.6267], ["O", 0.1465, 0.3355, 0.7357], ["O", 0.9884, 0.9831, 0.9638], ["O", 0.8994, 0.6439, 0.84], ["Sc", 0.3313, 0.4639, 0.9365], ["O", 0.5766, 0.2281, 0.6751], ["Sc", 0.804, 0.4681, 0.9407], ["O", 0.7637, 0.5117, 0.7362], ["Sc", 0.5282, 0.3395, 0.6476], ["O", 0.5021, 0.4913, 0.6228], ["O", 0.4384, 0.125, 0.8973], ["Sc", 0.4943, 0.3357, 0.89], ["O", 0.8304, 0.1573, 0.9647], ["Sc", 0.6237, 0.9254, 0.7127], ["O", 0.337, 0.6702, 0.6255], ["O", 0.5922, 0.2226, 0.7753], ["Sc", 0.8235, 0.9661, 0.6553], ["Sc", 0.5124, 0.846, 0.9392], ["O", 0.4972, 0.0004, 0.624], ["O", 0.835, 0.6701, 0.6234], ["Sc", 0.8458, 0.0265, 0.9374], ["Sc", 0.9932, 0.231, 0.702], ["O", 0.0086, 0.4017, 0.861], ["O", 0.3193, 0.3403, 0.9016], ["O", 0.8934, 0.3197, 0.7358], ["O", 0.4865, 0.9931, 0.9643], ["Y", 0.1606, 0.64, 0.9374], ["O", 0.244, 0.9192, 0.7957], ["O", 0.3415, 0.8424, 0.9168], ["O", 0.7125, 0.9376, 0.7526], ["O", 0.2405, 0.4606, 0.8168], ["Sc", 0.9193, 0.5, 0.7138], ["Sc", 0.2851, 0.7212, 0.7058], ["O", 0.9518, 0.3757, 0.6783], ["O", 0.9268, 0.2697, 0.7901], ["O", 0.6627, 0.326, 0.9655], ["O", 0.4347, 0.7688, 0.7933], ["Sc", 0.9934, 0.5751, 0.8703], ["Sc", 0.0853, 0.7443, 0.8151], ["O", 0.1173, 0.6112, 0.7341], ["O", 0.1584, 0.6806, 0.67], ["O", 0.0057, 0.5067, 0.6244]]}, "definitions": "The barrier for holes is the channel's valence edge less the insulator's, and that for electrons is the insulator's conduction edge less the channel's. By our own rule, the glass's valence edge passes over one filled level for every 20 anions, which in oxides usually puts it 0.2 to 0.7 eV under the highest, and with nitrogen can put it further. Its conduction edge passes over up to as many empty levels that are spread over fewer than ten atoms.", "run_times": ["r²SCAN and HSE06 on the channel's crystal (8 atoms): 8 s on 16 vCPUs (Intel Xeon).", "melt, quench and vibrations of the glass with PET-MAD, 6 runs (105 atoms): 2,386 to 2,603 s each on 4 vCPUs (AMD EPYC).", "r²SCAN relaxation of the glass in the DFT code, 6 runs (105 atoms): 114 to 541 s each on 16 vCPUs (AMD EPYC, Intel Xeon).", "levels of the glass in the DFT code, once with HSE06 and twice with dielectric-dependent PBE0, 6 runs (105 atoms): 215 to 831 s each on 16 vCPUs (AMD EPYC, Intel Xeon).", "melt and quench of the insulator on the channel with PET-MAD, 10 runs (280 atoms): 1,102 to 3,342 s each on 16 vCPUs (AMD EPYC).", "r²SCAN relaxation of the stack in the DFT code, 10 runs (376 atoms): 159 to 550 s each on 16 vCPUs (AMD EPYC, Intel Xeon)."]}